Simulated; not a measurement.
{"reaction": "RhCl3 + SiH4 → RhHCl2 + SiH3Cl", "what": "Exchange of Cl in rhodium trichloride with SiH4, giving the hydride and SiH3–Cl, in the gas", "about": "Each species is calculated as one uncharged molecule in vacuum, in its lowest form found, whatever its form in a real solid, liquid or vapour. Molecules are chosen to fill series, and some have never been made.", "series": ["Exchange of Cl in MCl3 with SiH4, giving the hydride and SiH3–Cl, in the gas", "Exchange of X in RhX3 with SiH4, giving the hydride and SiH3–X, in the gas", "Exchange of Cl in RhCl3 with a co-reactant, in the gas"], "method": {"program": "The DFT code, in Gaussian basis sets, with all electrons and scalar relativity (X2C).", "structures": "Shapes, conformers and spins were searched with the learned potential OrbMol-v2. The lowest few of each spin were then relaxed in PBE0-D3(BJ), which also gave the harmonic vibrations. That used x2c-TZVPPall on C and H, and the energies' basis on other atoms.", "energies": "Single points on those structures, each with a search for lower electronic states, in x2c-TZVPPall (quadruple zeta from K on) with added diffuse functions, and with no counterpoise correction. Open shells are unrestricted, and so is a singlet where that lowers it. Each species has the spin that is lowest in ωB97M-V, which is the main method. ωB97M(2) is a double hybrid. Its second-order term can fail badly for a partly filled d shell, above all in the first row.", "CCSD(T)": "On restricted Hartree–Fock orbitals, in x2c-TZVPPall, plus MP2's change on going to x2c-QZVPPall with added diffuse functions. Hf to Hg instead have cc-pwCVTZ-PP and cc-pwCVQZ-PP, with core potentials. The valence is correlated, with any shells just under it, and the rest is frozen. It isn't extrapolated to a complete basis. Where CCSD(T)'s reference wasn't Hartree–Fock's lowest determinant, both runs of MP2 kept that reference, by maximum overlap. ", "thermal_terms": "An ideal gas at 1 bar, of rigid rotors with PBE0-D3(BJ)'s unscaled harmonic vibrations. The entropy of modes under about 100 cm⁻¹ is damped by Grimme's formula. Only one conformer counts, so entropies and free energies of floppy molecules are rough. All the methods share these terms, and the spin–orbit shift.", "charges_and_bond_orders": "Intrinsic charges and spin populations come from the DFT code's own form of intrinsic atomic orbitals, and bond orders are Wiberg–Mayer indices in similar orbitals.", "spin_orbit_coupling": "Its shift is that of self-consistent two-component PBE0, in a triple-zeta basis with spin–orbit core potentials on heavy atoms. A light degenerate radical has its first-order lowering instead, and a free F, Cl or Br atom has its hydride's shift plus that lowering (an atom's from the DFT code's built-in PBE atom)."}, "check_against_measurements": "This reaction counts as unchecked, as the check had too few cases like it. On 30 measured exchange enthalpies (nearly all the mean, per ligand, of replacing all of a centre's halides, methyls or hydrides with HF or water), ωB97M-V is off by a mean of 5 kJ/mol (11%), and passes the marks that were set beforehand.", "check_of_the_search": "Of 139 random reactions that were searched again, with 2.5 times the effort and other random starts, 0 of 263 species and 2 of 32 saddles came out over 4 kJ/mol lower. The largest fall in a barrier was 41 kJ/mol (13%). The reaction enthalpies moved by a mean of 0.1 kJ/mol (0.04%). That leaves out 1 whose repeat hadn't ended.", "doubts": ["Some of these results are doubtful; see the notes after them."], "products_less_reactants": {"enthalpy_at_298_K_kJ_per_mol": {"ωB97M-V": -104.5, "PBE0-D3(BJ)": -104.4, "r²SCAN-D4": -99.7, "ωB97M(2)": -87.4, "CCSD(T)": -104.8}, "agreement": "The 5 values agree on its sign. They span 17 kJ/mol, or 17% of ωB97M-V's.", "its_parts_kJ_per_mol": {"ωB97M-V electronic energy": -103.7, "spin–orbit shift": 0.1, "PBE0-D3(BJ) zero-point energy": 0.2, "heating to 298 K": -1.1}, "PBE0-D3(BJ)_entropy_at_298_K_J_per_mol_K": 24, "ωB97M-V_Gibbs_energy_at_1_bar_kJ_per_mol": {"298 K": -112, "500 K": -117, "700 K": -123}, "D3(BJ)_dispersion's_part_of_PBE0's_value_kJ_per_mol": 2.2}, "barrier": {"path": "One step, in the reactant's spin, in which one molecule of silane passes a hydrogen to the centre and takes the ligand, through a four-membered ring. No other mechanism was searched, and one may be faster. Oxidative addition followed by reductive elimination, a common path on a centre with d electrons to spare, wasn't searched. No saddle in the product's spin was searched, nor the crossing to it, so the real rate may be higher or lower by powers of ten.", "search": "It's the lowest found in 88 tries with the learned potential OrbMol-v2, refined in PBE0-D3(BJ). It was followed downhill to both sides in PBE0-D3(BJ) too.", "check_against_measurements": "This kind of step is unchecked, as the check had no such case. A check on 9 measured activation energies (of β-hydride elimination from alkyls of B, Al and Ga, and of the decay of SiH4, Si2H6 and GeH4) missed its marks, as only 5 gave a saddle in PBE0. With ωB97M-V added for such saddles, 9 of the same cases give one, and ωB97M-V is off by a mean of 10 kJ/mol (6.3%), and most on Si2H6, whose saddle lies under its products. Its changes between like molecules are 83% off, and too few are clear for a verdict.", "notes": ["The saddle lies below the separate reactants, which first bind to each other.", "The saddle is a singlet, and leads to products of that spin or to their complex. Reaching the triplet product needs a change of spin, and a saddle in that spin may lie lower."], "from_the_separate_reactants_to_the_saddle_without_tunnelling": {"enthalpy_at_298_K_kJ_per_mol": {"ωB97M-V": -50.6, "PBE0-D3(BJ)": -60.7, "r²SCAN-D4": -66.9, "ωB97M(2)": -68.3, "CCSD(T)": -67.9}, "agreement": "The 5 values agree on its sign. They span 18 kJ/mol, or 35% of ωB97M-V's.", "its_parts_kJ_per_mol": {"ωB97M-V electronic energy": -53.4, "spin–orbit shift": 1.9, "PBE0-D3(BJ) zero-point energy": 6.3, "heating to 298 K": -5.4}, "PBE0-D3(BJ)_entropy_at_298_K_J_per_mol_K": -157, "ωB97M-V_Gibbs_energy_at_1_bar_kJ_per_mol": {"298 K": -4, "500 K": 27, "700 K": 57}, "D3(BJ)_dispersion's_part_of_PBE0's_value_kJ_per_mol": -14.4}, "saddle_in_PBE0-D3(BJ)": {"imaginary_wavenumber_cm⁻¹": 88, "breaking": [{"bond": "Si–H", "length_Å": 1.742, "order": 0.44}, {"bond": "Rh–Cl", "length_Å": 2.274, "order": 0.65}], "forming": [{"bond": "Rh–H", "length_Å": 1.621, "order": 0.42}, {"bond": "Cl–Si", "length_Å": 2.973, "order": 0.1}], "moving_hydrogen's_intrinsic_charge_e": -0.01, "centre's_intrinsic_charge_e": 0.67, "atoms_Å": "Rh 0.000 0.000 0.000; Cl 0.792 -2.083 0.235; Cl -1.310 1.080 -1.513; Cl 1.944 0.592 -0.963; Si -1.374 0.986 1.458; H 0.037 1.512 0.583; H -0.962 1.044 2.875; H -1.533 -0.493 0.915; H -2.525 1.840 1.134"}}, "rates": {"method": "Transition-state theory for this one path, with no tunnelling or recrossing, for a free precursor molecule in 100 Pa of the co-reactant. It's capped where the step or its reverse would outrun the collisions of hard spheres 5 Å across. Oxidative addition followed by reductive elimination, a common path on a centre with d electrons to spare, wasn't searched. No saddle in the product's spin was searched, nor the crossing to it, so the real rate may be higher or lower by powers of ten. It's the forward rate alone, in the high-pressure limit, so a small molecule at a reactor's pressure can be far slower, and a surface far faster. The rates aren't checked against measurements, and an error of 10 kJ/mol changes one 8-fold at 300 °C. The methods share their entropies, whose error can be tenfold too, and isn't in the spread.", "200 °C": "In every method it's at the cap that the reactants' meeting sets, 10^6.9 per s, so the energies don't limit it.", "300 °C": {"log10_of_the_rate_per_s": {"ωB97M-V": 6.6, "PBE0-D3(BJ)": 6.8, "r²SCAN-D4": 6.8, "ωB97M(2)": 6.8, "CCSD(T)": 6.8}, "spread_across_methods_in_powers_of_ten": 0.2, "at the cap that the reactants' meeting sets": ["PBE0-D3(BJ)", "r²SCAN-D4", "ωB97M(2)", "CCSD(T)"], "in_ωB97M-V": {"set_by": "the saddle", "ΔH_kJ_per_mol": -49, "log10_of_the_prefactor_of_exp(−ΔH/RT)_per_s": 2.1}}, "400 °C": {"log10_of_the_rate_per_s": {"ωB97M-V": 6.1, "PBE0-D3(BJ)": 6.8, "r²SCAN-D4": 6.8, "ωB97M(2)": 6.8, "CCSD(T)": 6.8}, "spread_across_methods_in_powers_of_ten": 0.7, "at the cap that the reactants' meeting sets": ["PBE0-D3(BJ)", "r²SCAN-D4", "ωB97M(2)", "CCSD(T)"], "in_ωB97M-V": {"set_by": "the saddle", "ΔH_kJ_per_mol": -48, "log10_of_the_prefactor_of_exp(−ΔH/RT)_per_s": 2.3}}}, "species": [{"species": "RhCl3", "name": "rhodium trichloride", "formula": "Cl3Rh", "spin": "singlet", "spins_tried": ["singlet", "triplet", "quintet"], "electronic_energies_of_other_low_spins_over_this_one_kJ_per_mol": {"triplet": {"ωB97M-V": 3.2, "PBE0-D3(BJ)": -13.1, "r²SCAN-D4": -21.0, "ωB97M(2)": 4.9}, "quintet": {"ωB97M-V": 36.2, "PBE0-D3(BJ)": 15.6, "r²SCAN-D4": -0.6, "ωB97M(2)": 41.7}}, "starts_relaxed": {"by the learned potential": 54, "by DFT, until clearly higher": 15}, "in_PBE0-D3(BJ)": {"bonds_to_the_centre": [{"ligand": "Cl", "count": 3, "distances_Å": {"Rh–Cl": 2.152}, "bond_order": 0.91, "relaxed_force_constant_N_per_m": 282, "ligand's_intrinsic_charge_e": -0.25}], "angles_degrees": {"Cl–Rh–Cl": [109]}, "centre's_charge_e": {"intrinsic": 0.76, "Bader": 0.91}, "dipole_moment_D": 1.58, "highest_filled_level_eV": -8.13, "orbital_gap_eV": 3.37, "zero_point_energy_kJ_per_mol": 9.2, "entropy_at_298_K_J_per_mol_K": 338, "strongest_harmonic_infrared_bands_[cm⁻¹,km/mol]": [[408, 7], [436, 87]], "atoms_Å": "Rh 0.000 0.000 0.000; Cl 0.479 -2.074 -0.318; Cl -2.028 0.350 -0.629; Cl 1.318 1.209 -1.196"}}, {"species": "SiH4", "name": "silane", "formula": "H4Si", "smiles": "[SiH4]", "spin": "singlet"}, {"species": "RhHCl2", "name": "dichlorohydridorhodium", "formula": "HCl2Rh", "spin": "triplet", "⟨S²⟩_in_ωB97M-V": 2.01, "spins_tried": ["singlet", "triplet", "quintet"], "electronic_energies_of_other_low_spins_over_this_one_kJ_per_mol": {"singlet": {"ωB97M-V": 7.0, "PBE0-D3(BJ)": 19.3, "r²SCAN-D4": 25.5, "ωB97M(2)": 3.0}}, "starts_relaxed": {"by the learned potential": 42, "by DFT, until clearly higher": 15}, "in_PBE0-D3(BJ)": {"bonds_to_the_centre": [{"ligand": "H", "count": 1, "distances_Å": {"Rh–H": 1.519}, "bond_order": 0.83, "relaxed_force_constant_N_per_m": 289, "ligand's_intrinsic_charge_e": 0.04}, {"ligand": "Cl", "count": 2, "distances_Å": {"Rh–Cl": 2.18}, "bond_order": 0.83, "relaxed_force_constant_N_per_m": 240, "ligand's_intrinsic_charge_e": -0.36}], "angles_degrees": {"Cl–Rh–Cl": [176], "Cl–Rh–H": [88, 96]}, "centre's_charge_e": {"intrinsic": 0.69, "Bader": 0.76}, "centre's_intrinsic_spin_population": 1.54, "dipole_moment_D": 0.28, "highest_filled_level_eV": -7.97, "orbital_gap_eV": 2.96, "zero_point_energy_kJ_per_mol": 22.3, "entropy_at_298_K_J_per_mol_K": 316, "strongest_harmonic_infrared_bands_[cm⁻¹,km/mol]": [[338, 1], [437, 142], [559, 1], [2223, 1]], "atoms_Å": "Rh 0.000 0.000 0.000; H 0.797 -0.816 -1.003; Cl 0.625 1.779 -1.093; Cl -0.696 -1.692 1.181"}}, {"species": "SiH3Cl", "name": "chlorosilane", "formula": "H3ClSi", "spin": "singlet", "starts_relaxed": {"by the learned potential": 16, "by DFT, until clearly higher": 3}, "in_PBE0-D3(BJ)": {"bonds_to_the_centre": [{"ligand": "H", "count": 3, "distances_Å": {"Si–H": 1.48}, "bond_order": 0.94, "relaxed_force_constant_N_per_m": 290, "ligand's_intrinsic_charge_e": -0.12}, {"ligand": "Cl", "count": 1, "distances_Å": {"Si–Cl": 2.055}, "bond_order": 0.91, "relaxed_force_constant_N_per_m": 284, "ligand's_intrinsic_charge_e": -0.34}], "angles_degrees": {"Cl–Si–H": [108], "H–Si–H": [110]}, "centre's_charge_e": {"intrinsic": 0.7, "Bader": 2.76}, "dipole_moment_D": 1.29, "highest_filled_level_eV": -9.04, "orbital_gap_eV": 8.58, "zero_point_energy_kJ_per_mol": 68.4, "entropy_at_298_K_J_per_mol_K": 251, "strongest_harmonic_infrared_bands_[cm⁻¹,km/mol]": [[548, 68], [654, 44], [940, 341], [2242, 52], [2255, 182]], "atoms_Å": "Si 0.000 0.000 0.000; H 1.077 -0.801 -0.624; H 0.398 1.422 0.091; H -0.330 -0.532 1.341; Cl -1.676 -0.131 -1.182"}}], "notes_on_the_results": {"doubts": ["The methods disagree on the spin of RhCl3: the triplet is lower in PBE0-D3(BJ) and r²SCAN-D4. Every value is for the singlet.", "In ωB97M-V the singlet of RhHCl2 is only 7 kJ/mol higher, which is too little to be sure of its spin.", "CCSD(T) is unsure for RhHCl2, whose T1 diagnostic is 0.041.", "The DFT code warned of RhHCl2 in CCSD(T) (reference not lowest), so that method's value is less sure."]}, "run_times": ["search over shapes, conformers and spins, with the learned potential OrbMol-v2, 4 runs (4 to 5 atoms): 10 to 50 s each on 4 vCPUs (AMD EPYC).", "PBE0-D3(BJ) relaxations and vibrations, in the DFT code, 4 runs (4 to 5 atoms): 10 to 2,401 s each on 4 vCPUs (AMD EPYC).", "single points in four functionals, with PBE0's charges and bond orders, in the DFT code, 8 runs (4 to 9 atoms): 12 to 784 s each on 4 vCPUs (AMD EPYC, Intel Xeon).", "PBE0 single points without and with spin–orbit coupling, in the DFT code, 5 runs (4 to 9 atoms): 2 to 105 s each on 4 vCPUs (AMD EPYC, Intel Xeon).", "CCSD(T) in a triple-zeta basis, and MP2 in a quadruple-zeta one, in the DFT code, 3 runs (4 atoms): 38 to 164 s each on 8 vCPUs (AMD EPYC).", "CCSD(T) in a triple-zeta basis, and MP2 in a quadruple-zeta one, in the DFT code, 2 runs (5 atoms): 5 to 6 s each on 4 vCPUs (AMD EPYC).", "search for the saddle point, with the learned potential OrbMol-v2, 2 runs (9 atoms): 172 to 211 s each on 4 vCPUs (AMD EPYC, Intel Xeon).", "PBE0-D3(BJ) saddle search and vibrations, in the DFT code (9 atoms): 2,367 s on 4 vCPUs (Intel Xeon).", "CCSD(T) in a triple-zeta basis, and MP2 in a quadruple-zeta one, in the DFT code (9 atoms): 366 s on 16 vCPUs (Intel Xeon)."]}